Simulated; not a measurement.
{"formula": "SnSbTe4", "space_group": "C2/m", "property": "orbital make-up of the electronic states", "method": {"name": "r²SCAN+rVV10, with Löwdin's projections of the states", "program": "our DFT code", "known_error": "In our tests on 61 crystals, our DFT code and VASP agreed within 0.05 eV on a centre and 1 point on a share nine times in ten, but another choice of orbitals often changes a share by 10 to 60% of itself, and typically moves a centre by 0.1 eV, or by 0.3 for an early metal's d and 0.7 for a metal's p."}, "notes": ["Our DFT code projects the states on free atoms' orbitals, made orthogonal by Löwdin's method, and our own script averages over energy, so counts and shares are approximate.", "A shell's centre is the mean energy of the middle 80% of its filled states, over all its element's atoms, and its marks are the means around their 10% and 90% points. Its count includes its share of the bonds, so a formally empty shell has one too.", "Energies are from the Fermi level, and states are counted down to −17 eV. A shell may have gaps between its marks, so its centre is a mean and needn't be a level. Weight in a distant band can pull a mark far out, and the centre too.", "Densities of states are of both spins, and are converged to about 5%, except beside narrow peaks and in dips. Those at the Fermi level are averaged over about 0.1 eV, so beside a steep edge they take in its tail.", "The rest of the states lies in shells that aren't named, such as most elements' outer s, or in no orbital, as between the atoms.", "These states are calculated without spin–orbit coupling, which would split Sb 5p, Sn 5p and Te 5p."], "structure": {"cell": {"a": 13.318, "b": 4.318, "c": 7.209, "beta": 115.37}, "sites": [["Sn", "2a", 0, 0, 0], ["Sb", "2d", 0, 0.5, 0.5], ["Te", "4i", 0.1518, 0, 0.4685], ["Te", "4i", 0.3539, 0, 0.038]], "relaxed_in": "r²SCAN+rVV10", "starting_structure": "a calculated one from the Alexandria database"}, "values": {"filled_shells": {"Sn 5s": {"electrons_per_atom": 1.6, "centre_eV": -7.13, "lower_mark_eV": -11.2, "upper_mark_eV": -2.4}, "Sn 5p": {"electrons_per_atom": 2.3, "centre_eV": null, "lower_mark_eV": null, "upper_mark_eV": -1.3}, "Sb 5s": {"electrons_per_atom": 1.8, "centre_eV": -9.13, "lower_mark_eV": -12.6, "upper_mark_eV": -2.9}, "Sb 5p": {"electrons_per_atom": 2.9, "centre_eV": null, "lower_mark_eV": null, "upper_mark_eV": -1.3}, "Te 5s": {"electrons_per_atom": 1.9, "centre_eV": -11.14, "lower_mark_eV": -12.6, "upper_mark_eV": -6.3}, "Te 5p": {"electrons_per_atom": 4.2, "centre_eV": -2.7, "lower_mark_eV": -6.0, "upper_mark_eV": -0.6}}, "states_at_the_fermi_level_per_eV_per_atom": 0.51, "mean_states_per_eV_per_atom_in_ranges_from_the_fermi_level": {"−1.5 to 0 eV": 0.65, "−0.3 to 0 eV": 0.49, "0 to 0.3 eV": 0.53, "0 to 1.5 eV": 0.34}, "shares_at_the_fermi_level_percent": {"Te 5p": 76, "Sn 5s": 6, "Sb 5p": 5, "Sb 5s": 4, "Sn 5p": 3, "Te 5s": 3, "the rest": 3}, "states_at_the_fermi_level_per_eV_per_atom_of_its_element": {"Sn 5s": 0.19, "Sn 5p": 0.094, "Sb 5s": 0.13, "Sb 5p": 0.15, "Te 5s": 0.023, "Te 5p": 0.58}}, "ground_state": {"method": "r²SCAN+rVV10", "program": "our DFT code", "energy_above_hull_meV_per_atom": 59, "magnetic_order": "none"}, "notes_on_the_results": {"notes": ["Part of Sn 5p lies far down, among the s bands, which pull its lower mark down to −11.6 eV, and can pull its centre too, which comes out at −4.15 eV, so neither is given as a value.", "Part of Sb 5p lies far down, among the s bands, which pull its lower mark down to −9.5 eV, and can pull its centre too, which comes out at −3.88 eV, so neither is given as a value.", "Within 1.5 eV of the Fermi level the density of states, per eV and atom and averaged over about 0.1 eV, is highest (0.78) at −0.80 eV. Within 1.5 eV of the Fermi level it is lowest (0.059) at the upper end of that range."]}, "run_times": {"this_property": ["Our DFT code, r²SCAN+rVV10 single point with density of states (6 atoms, 486 k-points, 2,560-point k-mesh for the density of states): 36 s on 16 vCPUs (AMD EPYC)."]}}